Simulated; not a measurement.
{"formula": "K2PuBr6", "space_group": "C2/m", "property": "refractive index and optical absorption", "method": {"name": "r²SCAN+rVV10 by independent particles, moved to HSE06's gap, without excitons, local fields, phonons or spin–orbit coupling", "program": "dft", "known_error": "We have no test on magnets, and in our tests on 54 other crystals with direct gaps over 1.2 eV, it missed the refractive index measured below the gap by 3% on average."}, "notes": ["Spin–orbit coupling, which is left out, splits a partly filled f shell, and may change the gap and this spectrum markedly.", "The onsets share the error of HSE06's gap. We have no test on such magnets, and in our tests on four magnetic dioxides of actinides HSE06 missed the measured gap by 0.3 eV on average.", "The remaining notes are on the crystal's structure and ground state.", "A partly filled 5f shell has several states in r²SCAN, and a calculation can end in one that is up to 0.1 eV per atom above the lowest, with another gap and another ranking of the magnetic orders.", "r²SCAN puts the filled 5f levels of plutonium too high and the empty ones too low, so the real gap may be much wider than r²SCAN's, as it was by 1.5 to 2 eV in our tests of three dioxides.", "r²SCAN+rVV10 can choose the wrong magnetic order, or give one to a crystal that really has none."], "caution": "Some of these results are doubtful; see the notes after them.", "values": {"refractive_index_at_long_wavelengths": 1.87, "electronic_permittivity": 3.5, "refractive_index_at_589_nm": 1.99, "refractive_index_at_589_nm_by_polarisation": {"at 18° from a": 1.94, "along b": 1.96, "at 53° from c": 2.07}, "birefringence_at_long_wavelengths": 0.051, "birefringence_at_589_nm": 0.128, "abbe_number": null, "onset_of_direct_absorption_at_1_per_μm_eV": 2.23, "onset_above_band_gap_eV": 0.03, "onset_of_direct_absorption_at_10_per_μm_eV": 3.16, "direct_absorption_at_589_nm_per_μm": 0, "efficiency_of_an_ideal_solar_cell_0.5_μm_thick_by_direct_absorption_percent": 15.7}, "structure": {"cell": {"a": 12.897, "b": 7.46, "c": 7.713, "beta": 124.48}, "sites": [["K", "4i", 0.2371, 0, 0.7246], ["Pu", "2a", 0, 0, 0], ["Br", "4i", 0.2528, 0, 0.1649], ["Br", "8j", 0.0477, 0.2529, 0.2964]], "relaxed_in": "r²SCAN+rVV10", "starting_structure": "a calculated one, made by putting other elements into a structure from the Materials Project or the Crystallography Open Database and relaxing it with the learned potential PET-OMat"}, "ground_state": {"method": "r²SCAN+rVV10", "program": "dft", "energy_above_hull_meV_per_atom": 13, "magnetic_order": "ferromagnetic", "kind_of_order_is_decided_in_this_method": false}, "notes_on_the_results": {"notes": ["Every transition is moved up by 1.16 eV, which makes the least direct gap 2.23 eV, as in HSE06. The band gap in HSE06 is 2.20 eV, and without phonons nothing is absorbed between the two.", "The transition across r²SCAN+rVV10's least direct gap, at Γ, is forbidden or nearly so: its Kane energy 2|p|²/m is under 0.01 eV. No transition at that point up to 3.0 eV higher has a mean Kane energy of 1 eV.", "Some polarisation reaches 1 per μm at 2.23 eV, and at 2.51 eV all of them do, a spread of 0.28 eV. The first polarisation lies at 54° from c and the last at 24° from c, 78° apart. In between, the strongest absorption falls back to 1.4 per μm, at 2.43 eV.", "Up to 9 eV, the mean ε₂, smoothed by 0.1 eV, has 5 peaks, of which the lowest in energy and the most prominent are 1.4 at 3.2 eV, 1.8 at 5.1 eV, 2.6 at 6.2 eV and 3.0 at 7.4 eV.", "The mean index rises by 0.0699 from 656 to 486 nm, for an Abbe number of 14.2, which doesn't count, since the crystal absorbs at or near those wavelengths.", "Sunlight (AM1.5G) offers 10.6 mA/cm² above the band gap of 2.20 eV, of which a film 500 nm thick on a mirror, with no reflection at its front, absorbs 9.0. With only the radiative loss of a perfect absorber with that gap, a film's efficiency would be 15.7%. That is as uncertain as the absorption near the edge.", "The shift exceeds the gap that it corrects, so the strength of the absorption near the edge is uncertain. Where that absorption is strong, the index is uncertain too, even at long wavelengths. In a magnet one shift for all transitions is crude, and those within an ion's own shell, which colour many such crystals, are missing. With Pu, spin–orbit coupling could lower the edge by anything from almost nothing to about 1.2 eV, and no value from this spectrum is corrected for that. If p, d or f levels of Pu form a band edge, spin–orbit coupling mixes them, which can brighten a weak or forbidden transition, though not one that parity forbids, and can shrink the spread between polarisations. r²SCAN+rVV10 misplaces the f levels of Pu, so the transitions from or to them are unreliable.", "The remaining notes are on the crystal's structure and ground state.", "The crystal lies 13 meV per atom above another structure of this formula, one from Alexandria in space group P2_1/c.", "The ground state's moments on plutonium are the spins alone, without the orbital moments that spin–orbit coupling brings. The real moments on plutonium, and their order, may be quite different, or they may vanish.", "The magnetic order is undecided, since the lowest states are too close to rank with confidence. The spins lie 7.4 Å or more apart and hardly couple, so they would be paramagnetic at all but the lowest temperatures.", "The gap depends on the order: in r²SCAN+rVV10 and on the same k-points, another state, with opposed spins and no net moment, has a gap that is 0.07 eV wider."]}, "run_times": {"this_property": ["HSE06 single point with band energies, 2 runs (9 atoms, 3×3×3 k-mesh, bands at 6 k-points, spin-polarised): 4.0 to 5.7 min each on 16 vCPUs (AMD EPYC).", "PBEsol+U single point, 3 runs (9 atoms, 2×2×2 k-mesh, spin-polarised): 15 to 65 s each on 4 vCPUs (Intel Xeon), summing to 1.9 min.", "PBEsol+U search for the lowest filling of the orbitals (9 atoms, 2×2×2 k-mesh, spin-polarised, light settings): 2.7 min on 4 vCPUs (Intel Xeon).", "r²SCAN+rVV10 single point with independent-particle optics, 2 runs (9 atoms, 128 k-points, spin-polarised): 43 s (1 k-point for the optics, 28 empty bands) and 4.2 min (65 empty bands, k·p interpolation between the k-points) on 16 vCPUs (AMD EPYC).", "Together these used 4.2 vCPU-hours."]}}